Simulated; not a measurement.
{"reaction": "[La(C₂O₄)(H₂O)₆]⁺ ⇌ [La(C₂O₄)(OH)(H₂O)₅] + H⁺", "what": "Loss of a proton from La(III) with 1 × oxalate, at a net charge of +1", "ligand": {"name": "oxalate", "as_a_neutral_molecule": "C₂H₂O₄", "SMILES_without_its_movable_protons,_and_with_its_donors_numbered": "[O-:1]C(=[O:2])C([O-:3])=[O:4]"}, "about": "An equilibrium in water at 25 °C and infinite dilution, of the sort that decides what wet etches, cleans and polishes dissolve and keep in solution. A complex here has one central atom, and is given in its lowest form found, with whatever number of bound waters that has. Ions and ligands are crossed to fill series, so many of these species would really precipitate, polymerise or react further, or form too slowly to be seen, and none of that is considered.", "series": ["Loss of a proton from M(III) with 1 × oxalate, at a net charge of +1", "Loss of a proton from La(III) with 1 × L, at a net charge of +1", "Loss of a proton from La(III) with n × oxalate, at a net charge of +3 − 2n", "Loss of a proton from La(III) with 1 × oxalate, at a net charge of q"], "method": {"solvent": "There are two models of the water, both inside a continuum. The fuller one gives each solute 12 explicit outer waters, beyond any that are bound to its centre. The other has no outer waters. The continuum has no hydrogen bonds, and hydrates small or highly charged ions too weakly, so without outer waters a reaction that neutralises charge is often too favourable by many powers of ten.", "structures": "The learned potential OrbMol-v2, with a cheap continuum and corrections from DFT, searched the number of bound waters, the donors, the protons' places, the shape and the conformation. The lowest forms were then relaxed in B3LYP-D4 by PySCF, in C-PCM water with SMD's radii, with def2-SVP on H to F, def2-TZVP on heavier atoms (less the main groups' f functions), and diffuse functions on N, chalcogens and halogens. They were ranked by their free energy in ωB97M-V, the main method, less 8 kJ/mol for each bound water, which is our estimate of its gain from outer waters. The lowest was given outer waters, as were any close second and any likely form with one or two more bound waters, which may last only among outer ones. The lowest of those was then taken, by that method and the potential's vibrations, or by DFT's own where those were in doubt. It's used in every method. The model with no outer waters uses the form from which that cluster was begun, which needn't be its own lowest. Except under its clusters, a species is described below as it is with no outer waters.", "outer_waters": "The learned potential searched about 250 arrangements of the outer waters on that form, and B3LYP-D4 relaxed the whole of the likeliest cluster in which the solute keeps its protons and ligands. Its vibrations are from one-sided differences of DFT's forces, less the potential's estimate of their anharmonic error. A solute X has the chemical potential of X(H₂O)₁₂, less that of (H₂O)₁₂ at a twelfth of the liquid's concentration. One minimum so stands for the liquid's many arrangements. Bound waters may come off as it relaxes, which leaves more than 12 outer ones, and those further ones are subtracted at water's own chemical potential. The solute's conformation isn't searched again among the waters, so it may keep an inner hydrogen bond that they would really open. A free ligand, or an ion with only water's ligands, usually has the mean of two or three independent searches. Any CCSD(T) value with outer waters is ωB97M-V's, plus what CCSD(T) changes in the reaction without them, in which each proton is for this counted as H₃O⁺ less H₂O. There is none if a species has another form among the waters.", "free_energies": "All methods share the terms for nuclear motion: a rigid rotor with B3LYP-D4's unscaled harmonic vibrations, from differences of its forces, with Grimme's free-rotor entropy for modes under about 100 cm⁻¹. Small imaginary wavenumbers, which waters' nearly free turns often give, count as real. The terms include the spin's multiplicity and the symmetry number, which for a complex and its clusters is that of its donors on the nearest ideal polyhedron, halved if it's chiral and its ligand isn't. A linear complex has the whole molecule's, if that is larger. Other forms, conformers and orbital degeneracy aren't counted. Solutes are at 1 mol/L, and water is the pure liquid.", "stand_ins": "So it searched again, with a closed-shell element standing in for the centre, for the forms and outer waters of [La(C₂O₄)(H₂O)₇]⁺, and for the forms and outer waters of [La(C₂O₄)(OH)(H₂O)₅]. DFT relaxed both results with the real element, and the second was taken if it was clearly lower or a new form.", "energies": "Final energies are single points by PySCF, in the def2-TZVPD basis with density fitting, in SMD's continuum of water at 25 °C, with SMD18's radii for Br and I and at least 2 Å for each metal. Elements past Kr have def2's scalar-relativistic core potentials, and there is no other relativity, no spin–orbit coupling and no counterpoise correction. The second continuum is C-PCM, with 1.2 times the van der Waals radii (1.32 Å for H, and at least 2.4 Å for metals) and no surface tensions. The values in a vacuum are on the same structures. There most ions with two or more negative charges don't bind their last electrons, which only the basis holds in.", "water": "With outer waters, a water molecule's chemical potential is the step from (H₂O)₁₂ to (H₂O)₁₃, by the means of about 16 searches of each. Without them, it's that of one molecule in the continuum, at 55.34 mol/L.", "protons": "With outer waters, the proton's chemical potential is calculated, as the step from (H₂O)₁₂ to H⁺(H₂O)₁₂. Without them it isn't calculated: its hydration free energy is −1112.5 kJ/mol, which Tissandier and colleagues derived from measurements (as given by Kelly, Cramer and Truhlar, J. Phys. Chem. B 111, 408).", "properties": "Charges, spins and Wiberg's bond orders are of ωB97M-V's orbitals in SMD, in intrinsic atomic orbitals that are built on the free atoms' Hartree–Fock orbitals. The frontier levels are that calculation's too, where the lowest empty one is often a diffuse state, and the dipole is about the centre of mass.", "tests": "Of 464 species that were searched again with twice the starts, 13 came out over 14 kJ/mol lower with outer waters, which is 2.5 powers of ten in a constant, and 13 as much higher. The largest fall was 25 kJ/mol. Of 925 searches of outer waters on ions that had several, 1 ended over 25 kJ/mol above their middle one, or the lower of two. Such a stray is left out, but wouldn't be noticed in a complex with a ligand, which nearly always has only one. In 189 reactions with no outer waters, ωB97M-V/def2-QZVPPD was 2.9 kJ/mol from the main method on average (4.2% of their free energies' mean size). In 189 reactions with no outer waters, ωB97M-V by Psi4 was 0.9 kJ/mol from the main method on average (1.3% of their free energies' mean size).", "runs": "The runs below include those on rival forms, whose warnings needn't apply to the forms that are used."}, "results": [{"model": "with 12 outer waters", "equation": "[La(C₂O₄)(H₂O)₆]⁺ ⇌ [La(C₂O₄)(OH)(H₂O)₅] + H⁺", "known_error": "Against 183 pKa values of complexes and oxoacids that were measured, or follow from measured constants, ωB97M-V's values with 12 outer waters were 1.6 powers of ten off on average (26% of their mean size), with a mean error of −0.3. The other methods' average misses were: PBE0-D3(BJ) 2.2, r²SCAN-D4 2.6, CCSD(T) 2.1 (on 81). Between like-charged cases that differ only in the ion or the ligand, the 1548 changes were off by 55% of their measured mean size, and 90% of the 1221 of a power of ten or more had the right sign. Within one oxidation state, the 563 changes were off by 80% of their measured mean size, and 85% of the 362 of a power of ten or more had the right sign. The check of ωB97M-V, whose marks were 2 powers of ten, 50% and 85%, was missed. For the 50 with this case's charges, the mean error was −0.1, with a standard deviation of 2.5. Too few have this ion or this ligand to give an error for those.", "scatter": "Independent searches of one solute's outer waters scatter by about 6 kJ/mol, which here is a standard deviation of about 1.4 in the value.", "pKa": {"ωB97M-V": 9.4, "PBE0-D3(BJ)": 7.8, "r²SCAN-D4": 6.8}, "agreement": "The 3 methods agree in sign, and span 2.6, or 28% of ωB97M-V's value. They share the structures and the model of the water, whose errors aren't in that spread."}, {"model": "with no outer waters", "equation": "[La(C₂O₄)(H₂O)₇]⁺ ⇌ [La(C₂O₄)(OH)(H₂O)₅] + H₂O + H⁺", "known_error": "Against 184 pKa values of complexes and oxoacids that were measured, or follow from measured constants, ωB97M-V's values with no outer waters were 3.7 powers of ten off on average (61% of their mean size), with a mean error of −1.6. The other methods' average misses were: PBE0-D3(BJ) 3.7, r²SCAN-D4 3.6, LC-ωPBE-D3(BJ) 3.8, CCSD(T) 4.3 (on 98). Between like-charged cases that differ only in the ion or the ligand, the 1583 changes were off by 91% of their measured mean size, and 87% of the 1256 of a power of ten or more had the right sign. Within one oxidation state, the 564 changes were off by 118% of their measured mean size, and 85% of the 363 of a power of ten or more had the right sign. The check of ωB97M-V, whose marks were 2 powers of ten, 50% and 85%, was missed. For the 50 with this case's charges, the mean error was −2.6, with a standard deviation of 3.1. Too few have this ion or this ligand to give an error for those.", "pKa": {"ωB97M-V": 13.1, "PBE0-D3(BJ)": 14.1, "r²SCAN-D4": 14.0, "LC-ωPBE-D3(BJ)": 14.8}, "agreement": "The 4 methods agree in sign, and span 1.7, or 13% of ωB97M-V's value. They share the structures and the model of the water, whose errors aren't in that spread.", "in_another_continuum": {"ωB97M-V in C-PCM": 11.9}}], "free_energy's_parts_kJ_per_mol": {"ωB97M-V energy in a vacuum": 1078.1, "ωB97M-V SMD solvation": 183.9, "the protons' cited hydration": -1112.5, "B3LYP-D4 nuclear motion, with spin and symmetry": -74.4, "total with no outer waters": 75.0, "ωB97M-V change to the model with outer waters": -21.1, "total with 12 outer waters": 53.9}, "species": [{"species": "[La(C₂O₄)(H₂O)₇]⁺", "spin": "singlet", "coordination_number": 9, "shape": "capped square antiprismatic", "bonds_to_the_centre": [{"donor": "carboxyl O of C₂O₄", "B3LYP-D4_lengths_Å": [2.531, 2.539], "ωB97M-V_bond_orders": [0.33, 0.32]}, {"donor": "H₂O", "B3LYP-D4_lengths_Å": [2.662, 2.668, 2.669, 2.675, 2.675, 2.678, 2.699], "ωB97M-V_bond_orders": [0.24, 0.23, 0.23, 0.23, 0.23, 0.24, 0.22]}], "ωB97M-V_charges_e": {"La": 1.67, "C₂O₄": -1.58, "H₂O, on average": 0.13}, "most_positive_proton": {"on": "O", "ωB97M-V_charge_e": 0.425, "B3LYP-D4_bond_length_Å": 0.97}, "ωB97M-V_levels_eV": {"highest filled": -9.57, "lowest empty": 0.327}, "ωB97M-V_dipole_D": 34.57, "ωB97M-V_SMD_solvation_energy_kJ_per_mol": -687.2, "B3LYP-D4_zero_point_energy_kJ_per_mol": 496.4, "symmetry_number": 1, "searched": {"relaxations by the learned potential": 1320, "constitutions ranked by DFT": 176, "forms that DFT began to relax": 29}, "other_forms": [{"form": "[La(C₂O₄)(H₂O)₆]⁺", "spin": "singlet", "shape": "dodecahedral", "donors": {"carboxyl O of C₂O₄": 2, "H₂O": 6}, "free_energy_above_it_with_no_outer_waters_kJ_per_mol": {"ωB97M-V": -0.2, "PBE0-D3(BJ)": -4.6, "r²SCAN-D4": 2.1, "LC-ωPBE-D3(BJ)": -5.8}}, {"form": "[La(C₂O₄)(H₂O)₈]⁺", "spin": "singlet", "shape": "tricapped trigonal prismatic", "donors": {"carboxyl O of C₂O₄": 1, "H₂O": 8}, "free_energy_above_it_with_no_outer_waters_kJ_per_mol": {"ωB97M-V": 30.8, "PBE0-D3(BJ)": 27.6, "r²SCAN-D4": 24.5, "LC-ωPBE-D3(BJ)": 34.4}}], "B3LYP-D4_harmonic_wavenumbers_cm⁻¹": "22 35 36 39 50 53 61 66 69 70 75 85 88 90 95 99 102 111 117 122 135 137 163 174 185 188 198 206 220 226 230 235 262 272 276 280 285 288 305 336 337 359 365 367 372 380 443 476 498 571 768 863 892 1335 1447 1560 1561 1564 1567 1568 1570 1579 1636 1638 3755 3757 3758 3759 3761 3761 3764 3835 3836 3837 3838 3840 3841 3845", "B3LYP-D4_atoms_Å": "La 0.000 0.000 0.000; O -1.623 -1.638 1.045; C -2.779 -1.302 1.454; O -3.629 -2.063 1.946; C -3.129 0.227 1.308; O -2.215 0.950 0.799; O -4.244 0.624 1.688; O 2.461 1.010 0.459; O -0.033 2.665 -0.132; O 0.206 0.561 2.594; O 1.544 -1.855 1.154; O 0.073 -2.243 -1.442; O 1.318 0.509 -2.271; O -1.730 0.240 -2.031; H -0.632 0.917 2.930; H -1.386 0.304 -2.935; H 2.456 1.945 0.720; H 0.280 3.066 -0.958; H -0.595 -2.868 -1.118; H 0.874 1.064 -2.931; H 2.282 -2.182 0.616; H -0.947 2.977 -0.028; H 2.151 0.966 -2.073; H 1.945 -1.578 1.993; H -0.121 -2.136 -2.386; H 2.950 0.555 1.162; H 0.871 1.232 2.813; H -2.365 0.968 -1.946", "its_clusters_with_outer_waters": [{"its_form_in_this_cluster": {"form": "[La(C₂O₄)(H₂O)₆]⁺", "spin": "singlet", "shape": "dodecahedral", "donors": {"carboxyl O of C₂O₄": 2, "H₂O": 6}}, "hydrogen_bonds_given_to_the_outer_waters": 12, "hydrogen_bonds_taken_from_them": 5, "ωB97M-V_charge_on_them_e": 0.44, "B3LYP-D4_bonds_to_the_centre_Å": {"carboxyl O of C₂O₄": [2.561, 2.566], "H₂O": [2.59, 2.612, 2.647, 2.654, 2.656, 2.689]}, "ωB97M-V_chemical_potential_less_that_with_no_outer_waters_kJ_per_mol": -6.6}], "the_first_cluster's_B3LYP-D4_atoms_Å": "La 0.000 0.000 0.000; O -1.766 -1.172 1.436; C -2.701 -0.557 2.051; O -3.615 -1.081 2.700; C -2.642 1.005 1.943; O -1.657 1.473 1.291; O -3.535 1.681 2.486; O 3.664 2.294 0.424; O 0.126 2.423 -0.905; O 1.455 1.379 1.740; O 2.121 -1.440 0.660; O -0.238 -2.434 -1.037; O 1.433 -0.017 -2.275; O -1.899 0.145 -1.787; H 0.970 2.182 2.041; H -1.609 -0.354 -2.577; H 3.399 3.170 0.040; H 0.347 2.504 -1.861; H -0.928 -2.990 -0.605; H 1.366 0.834 -2.768; H 2.869 -1.046 0.157; H -0.642 3.015 -0.758; H 2.369 -0.079 -1.972; H 2.319 -1.288 1.612; H -0.475 -2.361 -1.984; H 4.420 2.481 1.001; H 2.278 1.714 1.302; H -2.191 1.034 -2.112; O -0.188 3.518 2.269; H -0.456 3.750 3.171; H -0.889 2.909 1.923; O 1.021 2.403 -3.480; H 0.476 2.515 -4.273; H 1.735 3.094 -3.518; O 2.247 -0.690 3.330; H 3.100 -0.514 3.755; H 1.974 0.168 2.926; O -0.491 -1.454 -3.619; H -0.396 -1.749 -4.536; H 0.356 -1.022 -3.369; O -1.914 4.367 -0.687; H -1.163 4.933 -0.409; H -2.506 4.309 0.104; O 2.929 4.289 -3.323; H 2.933 4.461 -2.349; H 3.817 3.955 -3.523; O 0.443 5.425 0.427; H 0.455 6.310 0.822; H 0.238 4.803 1.171; O 3.850 -0.037 -0.985; H 4.745 -0.229 -1.300; H 3.889 0.848 -0.545; O 2.867 4.694 -0.602; H 3.490 5.390 -0.345; H 1.989 4.978 -0.232; O -3.608 4.228 1.474; H -3.558 3.330 1.890; H -3.314 4.840 2.166; O -2.781 2.597 -2.632; H -2.443 3.289 -2.018; H -2.438 2.845 -3.504; O -2.155 -3.676 0.500; H -2.080 -2.822 0.997; H -1.802 -4.352 1.098"}, {"species": "[La(C₂O₄)(OH)(H₂O)₅]", "spin": "singlet", "coordination_number": 8, "shape": "distorted dodecahedral", "bonds_to_the_centre": [{"donor": "carboxyl O of C₂O₄", "B3LYP-D4_lengths_Å": [2.518, 2.524], "ωB97M-V_bond_orders": [0.34, 0.34]}, {"donor": "OH", "B3LYP-D4_lengths_Å": [2.408], "ωB97M-V_bond_orders": [0.51]}, {"donor": "H₂O", "B3LYP-D4_lengths_Å": [2.65, 2.686, 2.687, 2.693, 2.874], "ωB97M-V_bond_orders": [0.24, 0.22, 0.22, 0.22, 0.16]}], "ωB97M-V_charges_e": {"La": 1.68, "C₂O₄": -1.58, "H₂O, on average": 0.1, "OH": -0.61}, "most_positive_proton": {"on": "O", "ωB97M-V_charge_e": 0.425, "B3LYP-D4_bond_length_Å": 0.97}, "ωB97M-V_levels_eV": {"highest filled": -9.544, "lowest empty": 0.397}, "ωB97M-V_dipole_D": 36.28, "ωB97M-V_SMD_solvation_energy_kJ_per_mol": -472.5, "B3LYP-D4_zero_point_energy_kJ_per_mol": 403.1, "symmetry_number": 0.5, "searched": {"relaxations by the learned potential": 440, "constitutions ranked by DFT": 64, "forms that DFT began to relax": 18}, "other_forms": [{"form": "[La(C₂O₄)(OH)(H₂O)₄]", "spin": "singlet", "shape": "pentagonal bipyramidal", "donors": {"carboxyl O of C₂O₄": 2, "H₂O": 4, "OH": 1}, "free_energy_above_it_with_no_outer_waters_kJ_per_mol": {"ωB97M-V": -6.6, "PBE0-D3(BJ)": -6.2, "r²SCAN-D4": -1.5, "LC-ωPBE-D3(BJ)": -9.1}}, {"form": "[La(C₂O₄)(OH)(H₂O)₃]", "spin": "singlet", "shape": "trigonal prismatic", "donors": {"carboxyl O of C₂O₄": 2, "H₂O": 3, "OH": 1}, "free_energy_above_it_with_no_outer_waters_kJ_per_mol": {"ωB97M-V": -8.8, "PBE0-D3(BJ)": -12.5, "r²SCAN-D4": -4.0, "LC-ωPBE-D3(BJ)": -15.0}}], "B3LYP-D4_harmonic_wavenumbers_cm⁻¹": "22 33 42 48 51 61 65 69 76 78 83 87 88 96 99 103 110 123 180 187 195 209 214 223 228 237 246 264 283 297 301 306 336 342 350 362 368 373 474 499 501 570 769 864 892 913 1331 1443 1563 1570 1570 1571 1599 1637 1638 3104 3759 3760 3762 3764 3817 3827 3836 3838 3839 3844", "B3LYP-D4_atoms_Å": "La 0.000 0.000 0.000; O -1.115 2.258 -0.024; C -1.122 3.011 -1.050; O -1.688 4.112 -1.144; C -0.327 2.463 -2.296; O 0.214 1.321 -2.140; O -0.278 3.157 -3.325; O -1.732 -0.259 2.279; O -2.090 -1.191 -0.110; O 0.479 -1.772 -1.962; O 1.149 1.121 2.109; O 2.660 0.049 -0.422; O 1.041 -2.127 1.269; H -1.366 -0.898 2.908; H -2.096 -0.806 1.523; H -2.158 -2.105 -0.419; H 0.845 -1.340 -2.749; H 1.130 -2.454 -1.729; H 0.717 0.976 2.965; H 2.087 0.924 2.257; H 2.896 0.426 -1.284; H 3.101 -0.815 -0.399; H 1.483 -1.917 2.106; H 0.396 -2.816 1.494", "forms_compared_with_outer_waters": {"about": "Each is from its own search, and as DFT left it. Their free energies are by ωB97M-V and the learned potential's vibrations, and are unsure by about 10 kJ/mol. ", "forms": [{"form": "[La(C₂O₄)(OH)(H₂O)₅]", "spin": "singlet", "shape": "dodecahedral", "donors": {"carboxyl O of C₂O₄": 2, "H₂O": 5, "OH": 1}, "free_energy_kJ_per_mol": 0}, {"form": "[La(C₂O₄)(OH)(H₂O)₄]", "spin": "singlet", "shape": "capped octahedral", "donors": {"carboxyl O of C₂O₄": 2, "H₂O": 4, "OH": 1}, "free_energy_kJ_per_mol": 26}]}, "its_clusters_with_outer_waters": [{"hydrogen_bonds_given_to_the_outer_waters": 9, "hydrogen_bonds_taken_from_them": 8, "ωB97M-V_charge_on_them_e": 0.0, "B3LYP-D4_bonds_to_the_centre_Å": {"carboxyl O of C₂O₄": [2.59, 2.6], "OH": [2.488], "H₂O": [2.622, 2.624, 2.633, 2.667, 2.715]}, "ωB97M-V_chemical_potential_less_that_with_no_outer_waters_kJ_per_mol": -43.8}], "the_first_cluster's_B3LYP-D4_atoms_Å": "La 0.000 0.000 0.000; O -0.877 1.711 -1.751; C -1.928 1.531 -2.447; O -2.421 2.334 -3.252; C -2.618 0.137 -2.244; O -2.056 -0.651 -1.434; O -3.656 -0.125 -2.894; O 2.128 -1.549 0.668; O 0.614 0.362 2.384; O -2.109 1.142 1.061; O 1.954 1.720 -0.325; O -0.954 -2.358 0.804; O -0.400 -1.886 3.388; O 0.951 -0.909 -2.281; H 2.319 -2.427 0.248; H 2.074 -1.711 1.622; H 1.545 0.498 2.610; H -2.876 0.533 1.212; H -1.892 1.477 1.959; H 1.851 2.296 -1.119; H 2.820 1.263 -0.410; H -1.919 -2.511 0.661; H -0.811 -2.319 1.789; H 0.042 -1.040 3.071; H -1.239 -1.573 3.786; H 1.874 -1.248 -2.374; H 0.361 -1.636 -2.585; O -2.778 -0.557 4.214; H -3.190 -0.573 5.091; H -2.286 0.300 4.159; O -4.143 -0.534 1.768; H -3.996 -1.394 1.312; H -3.764 -0.641 2.669; O 3.535 -1.884 -2.432; H 3.922 -1.237 -1.804; H 3.323 -2.663 -1.874; O -0.991 -2.855 -2.810; H -1.552 -2.226 -2.310; H -0.704 -3.511 -2.137; O 1.184 3.297 -2.446; H 0.340 2.793 -2.307; H 1.507 3.013 -3.314; O 2.625 -3.862 -0.664; H 3.147 -4.547 -0.221; H 1.693 -4.202 -0.704; O 4.109 -0.015 -0.391; H 3.510 -0.583 0.154; H 4.923 0.091 0.123; O -5.060 1.127 -4.899; H -4.678 1.994 -5.097; H -4.497 0.771 -4.172; O -4.606 -2.587 -2.153; H -4.266 -1.707 -2.461; H -4.215 -3.231 -2.762; O -1.234 1.604 3.637; H -0.962 2.420 4.082; H -0.396 1.179 3.226; O -0.016 -4.398 -0.698; H -0.338 -3.720 -0.045; H -0.392 -5.245 -0.415; O -3.616 -2.867 0.364; H -3.968 -3.693 0.727; H -3.968 -2.803 -0.563"}], "run_times": ["a search by a learned potential (OrbMol-v2, with a cheap continuum), with single points by B3LYP-D4 in C-PCM water in PySCF (31 atoms): 857 s on 16 vCPUs (AMD EPYC).", "relaxation of the likeliest forms by B3LYP-D4 in C-PCM water, in PySCF, 6 runs (28 to 31 atoms): 750 to 2,322 s each on 16 vCPUs (AMD EPYC, Intel Xeon).", "a search by a learned potential (OrbMol-v2, with a cheap continuum), with single points and forces by B3LYP-D4 in C-PCM water in PySCF, 3 runs (30 to 31 atoms): 781 to 1,063 s each on 16 vCPUs (AMD EPYC).", "relaxation of the likeliest forms by B3LYP-D4 in C-PCM water, in PySCF, 3 runs (19 to 22 atoms): 229 to 542 s each on 8 vCPUs (AMD EPYC, Intel Xeon).", "a search by a learned potential (OrbMol-v2, with a cheap continuum and a closed-shell stand-in for the centre), with single points by B3LYP-D4 in C-PCM water in PySCF (31 atoms): 813 s on 16 vCPUs (AMD EPYC).", "a search by a learned potential (OrbMol-v2, with a cheap continuum and a closed-shell stand-in for the centre), with single points and forces by B3LYP-D4 in C-PCM water in PySCF, 3 runs (30 to 34 atoms): 1,067 to 1,572 s each on 16 vCPUs (AMD EPYC, Intel Xeon).", "a search by a learned potential (OrbMol-v2, with a cheap continuum), with single points by B3LYP-D4 in C-PCM water in PySCF (3 atoms): 18 s on 8 vCPUs (AMD EPYC).", "relaxation of the likeliest forms by B3LYP-D4 in C-PCM water, in PySCF (3 atoms): 17 s on 4 vCPUs (AMD EPYC).", "vibrations by B3LYP-D4 in C-PCM water, in PySCF (3 atoms): 5 s on 4 vCPUs (AMD EPYC).", "def2-TZVPD single points in PySCF, in four functionals in SMD water, and in ωB97M-V also in C-PCM and a vacuum, 8 runs (3 to 25 atoms): 11 to 1,407 s each on 4 vCPUs (AMD EPYC).", "def2-TZVPD single points in PySCF, in four functionals in SMD water, and in ωB97M-V also in C-PCM and a vacuum, 9 runs (27 to 31 atoms): 726 to 1,047 s each on 8 vCPUs (AMD EPYC, Intel Xeon).", "vibrations by B3LYP-D4 in C-PCM water, in PySCF, 6 runs (18 to 31 atoms): 372 to 2,041 s each on 16 vCPUs (AMD EPYC, Intel Xeon).", "a search of outer waters by a learned potential (OrbMol-v2, with a cheap continuum), 4 runs (57 to 64 atoms): 713 to 1,722 s each on 32 vCPUs (AMD EPYC, Intel Xeon).", "relaxation with outer waters by B3LYP-D4 in C-PCM water, in PySCF, 6 runs (60 to 64 atoms): 941 to 1,657 s each on 32 vCPUs (AMD EPYC).", "a search of outer waters by a learned potential (OrbMol-v2, with a cheap continuum), with a closed-shell stand-in for the centre, 4 runs (57 to 64 atoms): 1,409 to 2,672 s each on 32 vCPUs (AMD EPYC).", "vibrations with outer waters by B3LYP-D4 in C-PCM water, in PySCF, 8 runs (63 to 64 atoms): 2,895 to 4,021 s each on 32 vCPUs (AMD EPYC, Intel Xeon).", "def2-TZVPD single points in PySCF, in three functionals in SMD water, 4 runs (57 to 64 atoms): 1,048 to 1,425 s each on 32 vCPUs (AMD EPYC, Intel Xeon).", "a search for forms with more bound waters by a learned potential (OrbMol-v2, with a cheap continuum), with single points by B3LYP-D4 in C-PCM water in PySCF (27 atoms): 107 s on 8 vCPUs (Intel Xeon).", "relaxation with outer waters by B3LYP-D4 in C-PCM water, in PySCF, 2 runs (57 atoms): 867 to 1,720 s each on 16 vCPUs (AMD EPYC)."]}